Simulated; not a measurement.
{"formula": "MgAg3Au4", "space_group": "I4/mmm", "property": "orbital make-up of the electronic states", "method": {"name": "r²SCAN, with Löwdin's projections of the states", "program": "our DFT code", "known_error": "In our tests on 61 crystals, our DFT code and VASP agreed within 0.05 eV on a centre and 1 point on a share nine times in ten, but another choice of orbitals often changes a share by 10 to 60% of itself, and typically moves a centre by 0.1 eV, or by 0.3 for an early metal's d and 0.7 for a metal's p."}, "notes": ["Our DFT code projects the states on free atoms' orbitals, made orthogonal by Löwdin's method, and our own script averages over energy, so counts and shares are approximate.", "A shell's centre is the mean energy of the middle 80% of its filled states, over all its element's atoms, and its marks are the means around their 10% and 90% points. Its count includes its share of the bonds, so a formally empty shell has one too.", "Energies are from the Fermi level, and states are counted down to −12 eV. A shell may have gaps between its marks, so its centre is a mean and needn't be a level. Weight in a distant band can pull a mark far out, and the centre too.", "Densities of states are of both spins, and are converged to about 5%, except beside narrow peaks and in dips. Those at the Fermi level are averaged over about 0.1 eV, so beside a steep edge they take in its tail.", "These states are calculated without spin–orbit coupling, which would split Au 5d."], "caution": "Some of these results are doubtful; see the notes after them.", "structure": {"cell": {"a": 4.111, "c": 16.381}, "sites": [["Mg", "2a", 0, 0, 0], ["Ag", "2b", 0, 0, 0.5], ["Ag", "4e", 0, 0, 0.2515], ["Au", "8g", 0, 0.5, 0.1226]], "relaxed_in": "r²SCAN", "starting_structure": "a calculated one from the Alexandria database"}, "values": {"filled_shells": {"Ag 4d": {"electrons_per_atom": 9.9, "centre_eV": -4.77, "lower_mark_eV": -6.3, "upper_mark_eV": -3.1}, "Au 5d": {"electrons_per_atom": 9.8, "centre_eV": -4.56, "lower_mark_eV": -6.3, "upper_mark_eV": -2.9}}, "states_at_the_fermi_level_per_eV_per_atom": 0.27, "mean_states_per_eV_per_atom_in_ranges_from_the_fermi_level": {"−1.5 to 0 eV": 0.26, "−0.3 to 0 eV": 0.27, "0 to 0.3 eV": 0.27, "0 to 1.5 eV": 0.25}, "shares_at_the_fermi_level_percent": {"Au 5d": 15, "Ag 4d": 5, "the rest": 80}, "states_at_the_fermi_level_per_eV_per_atom_of_its_element": {"Ag 4d": 0.039, "Au 5d": 0.082}}, "ground_state": {"method": "r²SCAN", "program": "our DFT code", "energy_above_hull_meV_per_atom": 13, "magnetic_order": "none"}, "notes_on_the_results": {"notes": ["Within 1.5 eV of the Fermi level the density of states, per eV and atom and averaged over about 0.1 eV, is highest (0.28) at +0.05 eV. Within 1.5 eV of the Fermi level it is lowest (0.21) at +0.60 eV.", "The rest of the states lies in shells that aren't named, such as most elements' outer s, or in no orbital, as between the atoms. At the Fermi level it is so large that the named shells are a poor description. Most metals' empty p shells aren't projected on, so their neighbours' counts and shares take in part of that weight."]}, "run_times": {"this_property": ["Our DFT code, r²SCAN single point with density of states (8 atoms, 9×9×9 k-mesh, 17×17×17 k-mesh for the density of states): 22 s on 16 vCPUs (AMD EPYC)."]}}